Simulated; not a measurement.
{"formula": "Y6GeP2S3", "space_group": "C2/m", "property": "electric field gradients and quadrupole couplings", "method": {"name": "r²SCAN", "program": "dft", "known_error": "In our tests on 74 crystals, 83 quadrupole couplings of various elements lay typically 10% from the measured ones, and within 25% four times in five, though small ones can be far off."}, "notes": ["The gradients are for atoms at rest. Vzz is the tensor's principal value of largest size. A coupling is the size of eQVzz/h, for the isotope's tabulated quadrupole moment Q (Stone, IAEA, INDC(NDS)-0833, 2021). A site's number counts its element's sites in the structure's order."], "caution": "Some of these results are doubtful; see the notes after them.", "structure": {"cell": {"a": 17.423, "b": 3.997, "c": 7.994, "beta": 103.2}, "sites": [["Y", "4i", 0.1655, 0, 0.0884], ["Y", "4i", 0.1689, 0, 0.5783], ["Y", "4i", 0.4985, 0, 0.7515], ["Ge", "2a", 0, 0, 0], ["P", "4i", 0.3326, 0, 0.6652], ["S", "2c", 0, 0, 0.5], ["S", "4i", 0.3325, 0, 0.1679]], "relaxed_in": "r²SCAN", "starting_structure": "a calculated one from the Alexandria database"}, "values": {"sites": {"Y1": {"Vzz_1e21_V_per_m2": -2.46, "asymmetry": 0.2}, "Y2": {"Vzz_1e21_V_per_m2": 0.54, "asymmetry": 0.4}, "Y3": {"Vzz_1e21_V_per_m2": 2.49, "asymmetry": 0.4}, "Ge": {"Vzz_1e21_V_per_m2": 0.48, "asymmetry": 0.84, "isotope": "73Ge", "quadrupole_coupling_size_MHz": 2.25, "highest_NQR_line_MHz": 0.353}, "P": {"Vzz_1e21_V_per_m2": 0.69, "asymmetry": 0.35}, "S1": {"Vzz_1e21_V_per_m2": -1.36, "asymmetry": 0.03, "Vzz_axis": "at 47° to its shortest bond (to Y)", "isotope": "33S", "quadrupole_coupling_size_MHz": 2.28, "highest_NQR_line_MHz": 1.14}, "S2": {"Vzz_1e21_V_per_m2": -1.14, "asymmetry": 0.11, "Vzz_axis": "at 46° to its shortest bond (to Y)", "isotope": "33S", "quadrupole_coupling_size_MHz": 1.91, "highest_NQR_line_MHz": 0.955}}}, "ground_state": {"method": "r²SCAN", "program": "dft", "energy_above_hull_meV_per_atom": 11, "magnetic_order": "none"}, "notes_on_the_results": {"notes": ["By Löwdin's projections, S1's p orbital along the axis of Vzz holds 1.60 electrons, and the two across it 1.60 each on average; S2's p orbital along the axis of Vzz holds 1.60 electrons, and the two across it 1.60 each on average. These counts move charge from anions to cations, so they compare only between sites with like neighbours, and to about 0.03 electron. In our tests an imbalance of under 0.2 electron followed the gradient poorly.", "At Y1, Y2, Y3, Ge and P, a coarser mesh of k-points may change the gradient by up to a quarter, or by 0.04 × 10²¹ V/m² where it is small.", "Where the asymmetry is near 1, Vzz's sign and axis say little."]}, "run_times": {"this_property": ["r²SCAN single point with electric field gradients, 2 runs (12 atoms): 17 s (405 k-points) and 20 s (756 k-points) on 16 vCPUs (AMD EPYC).", "r²SCAN single point (12 atoms, 405 k-points): 18 s on 16 vCPUs (AMD EPYC).", "Together these used 15 vCPU-minutes."]}}